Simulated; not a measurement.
{"material": "amorphous SiO₂/largely crystalline HfO₂ with an oxide layer of 50% Tc and 50% Yb", "family": "dipole layers between amorphous silica and largely crystalline hafnia", "design": {"dopant": "Tc", "codopant": "Yb", "share": 50}, "added_cations_1e14_per_cm2": {"Tc": 3.63, "Yb": 3.63}, "method": "Learned potentials made this structure. NEP89 quenched the two films, and PET-MAD relaxed them, and then, with every mass set to 25 u, melted the middle of the stack at 5000 K, held it at 3200 K for 4.5 ps, cooled it to 1400 K in 9 ps and then to 100 K, and relaxed it. r²SCAN in VASP at 420 eV (PAW, Γ point, dipole correction) then relaxed it for up to 12 steps, towards 0.12 eV/Å. Atoms tagged 0 stayed where the potentials put them, and those tagged 2 moved as one body. A threshold shift is the vacuum step of a blank, which is the same stack with a layer of HfO₂, less this stack's. The learned potential is poor for open 4f shells, so it melted Lu in place of Yb, and only the DFT relaxation tells the two apart. There Yb is trivalent, with its 4f electrons held in the core, so their levels are left out of the gap. In trials with Tc alone, no chain of bonds joined the silica to the hafnia in 8 of 11 cells. The shift of such a cell is that of two separate faces with the oxide between them, and not of a bonded gate stack. Our DFT code has no PAW file of Eu, Gd or Yb with 4f in the core, so VASP calculated these cells. The undoped ones are our DFT code's.", "check_against_measurements": "This method missed its check: for six elements, differences between mean shifts were 0.32 V off, where 0.25 was allowed and predicting no change gives 0.44. That supports a large change's direction, and not its size. The other quantities are unchecked. No measured shift was compared for Tc. No measured shift was compared for Yb.", "limits": "There is no silicon channel, gate metal or fixed charge, and the layer was put at the interface by hand. The potentials have no explicit long-range electrostatics. PET-MAD's energies favour large dipoles more than r²SCAN's do, so it probably exaggerates differences between layers. The slab's free faces can set its gap. The melt's height is fixed by an assumed volume for each oxide, which the added thickness mostly repeats.", "note": "This is one small glass. Its step scatters from glass to glass by 0.6 to 1.2 V, depending on the layer, so only the mean of many is a prediction. A state's shares are of its weight inside VASP's PAW spheres, and another division would give other shares.", "zero_of_the_shifts": "The blank only adds HfO₂ to HfO₂, which should shift nothing, yet its vacuum step lies 0.26 ± 0.05 V from that of the stack with no layer, for an unknown cause. So the zero of these shifts is unsure by about that much, and those from the blank were mostly more negative than the measured ones.", "r2SCAN": {"vacuum_step_hafnia_less_silica_eV": -0.204, "slab_gap_eV": 1.111, "highest_filled_state_shares": {"O": 0.94, "Si": 0.0, "Hf": 0.06, "Tc": 0.0, "Yb": 0.0}, "lowest_empty_state_shares": {"O": 0.36, "Si": 0.0, "Hf": 0.03, "Tc": 0.58, "Yb": 0.02}, "threshold_shift_V": -0.794, "largest_force_left_eV_per_angstrom": 0.184, "dopants": {"Tc": {"effective_coordination_number": 3.94, "oxygen_bond_angstrom": 1.714, "share_of_its_oxygens_on_Si": 0.06, "share_of_its_oxygens_on_Hf": 0.44}, "Yb": {"effective_coordination_number": 5.24, "oxygen_bond_angstrom": 2.206, "share_of_its_oxygens_on_Si": 0.41, "share_of_its_oxygens_on_Hf": 0.47}}, "Si_O_Si_bridges": 44, "oxygens_on_one_Si": 8, "O_O_bonds": 0}, "structure_from_the_learned_potentials": {"cell_angstrom": [10.5, 10.5, 31.0], "elements": "O O Si Si Si Si O Si O O O Si O O O O O O O O Si Si Si Si O O O O O O O Si O O O O O O Si O Si O O O Si Si Si Si O O Si Si Si O O O Si O O O O O O Si Si Si O O O O O O Hf O O O Hf O Hf O O Hf Hf O Hf O O O O Hf O Hf Hf O O O O O O O O O O O O O O O O Hf O O Hf Hf O Hf O O O O Hf Hf Hf O Hf Hf Hf Hf O O O O O O Hf O O O O Hf Hf O O Hf O O O O O Tc Yb O Yb O Tc Tc O Yb O O Tc O O O O Yb O O O O O O", "tags": "0100001111100111010100100100001000100110110110111110111110110001001100001121112222212221222111221122212121111112122221121212122112112221121121211111111111111111111111111111", "positions_angstrom": [[1.488, 1.186, 7.042], [3.679, 1.663, 9.785], [5.208, 3.607, 6.386], [2.001, 6.512, 8.607], [0.108, 1.765, 7.737], [2.524, 10.424, 6.816], [3.193, 5.203, 12.328], [7.981, 0.993, 11.898], [3.876, 1.575, 12.605], [5.187, 9.411, 14.106], [7.41, 2.425, 12.288], [10.142, 4.735, 8.037], [2.964, 9.984, 8.335], [0.325, 9.52, 10.279], [3.996, 10.055, 10.753], [7.492, 10.457, 13.054], [0.076, 7.246, 5.243], [8.507, 8.896, 11.011], [6.92, 10.474, 6.255], [6.741, 7.854, 12.755], [5.449, 0.636, 6.589], [6.545, 5.991, 6.528], [3.583, 6.018, 10.996], [3.738, 6.014, 6.251], [5.057, 3.62, 8.003], [6.594, 3.902, 10.169], [7.717, 6.801, 5.772], [5.443, 2.107, 5.91], [2.614, 6.814, 5.419], [1.752, 9.341, 5.885], [2.433, 6.835, 10.151], [5.653, 4.68, 9.066], [9.348, 0.839, 7.228], [1.266, 7.563, 7.611], [6.126, 8.736, 10.182], [9.539, 5.99, 7.216], [3.376, 6.123, 7.836], [4.721, 7.076, 11.585], [8.748, 5.69, 10.557], [9.103, 8.836, 6.358], [6.265, 7.51, 11.236], [0.177, 1.569, 9.34], [10.342, 3.314, 7.256], [9.592, 0.959, 11.687], [7.044, 3.915, 11.761], [9.23, 7.217, 6.172], [3.284, 1.007, 11.229], [6.785, 9.176, 13.722], [4.405, 5.144, 9.952], [9.122, 4.7, 9.315], [0.31, 0.626, 10.661], [4.172, 0.146, 9.214], [1.227, 8.555, 13.813], [7.294, 6.488, 10.536], [9.931, 6.824, 10.634], [0.106, 8.378, 12.639], [10.036, 8.372, 11.146], [7.96, 9.428, 8.452], [1.68, 0.974, 11.414], [7.304, 0.598, 10.46], [6.523, 4.466, 5.96], [3.907, 4.44, 5.823], [3.986, 0.092, 6.069], [7.485, 9.582, 9.955], [1.427, 7.761, 5.994], [8.323, 10.082, 7.026], [5.882, 4.471, 12.722], [0.361, 8.07, 15.178], [5.176, 6.732, 6.061], [1.083, 5.178, 8.647], [6.45, 5.825, 8.179], [5.37, 0.556, 8.208], [7.589, 1.557, 21.547], [6.08, 8.202, 21.101], [7.514, 4.338, 23.935], [9.756, 6.35, 17.129], [5.748, 4.629, 19.882], [5.47, 4.905, 17.932], [7.515, 8.119, 25.314], [0.52, 6.872, 23.732], [4.015, 4.344, 23.944], [5.765, 5.455, 24.218], [4.013, 8.122, 25.32], [7.562, 5.777, 19.959], [5.765, 0.211, 24.226], [0.515, 4.343, 23.944], [9.264, 1.573, 25.707], [9.925, 5.493, 14.5], [2.264, 1.578, 25.714], [4.014, 2.874, 25.338], [5.765, 1.575, 25.704], [9.09, 4.444, 20.49], [4.202, 7.006, 21.622], [5.201, 2.037, 14.916], [2.265, 9.27, 25.751], [2.265, 4.023, 25.757], [4.233, 5.989, 19.959], [1.815, 1.601, 17.592], [9.261, 4.018, 25.756], [0.518, 9.597, 23.934], [4.007, 1.625, 23.751], [5.824, 5.705, 22.039], [2.263, 6.828, 25.698], [5.801, 0.509, 22.086], [7.513, 1.62, 23.749], [4.714, 7.238, 15.997], [0.136, 10.346, 20.113], [2.73, 4.363, 18.351], [3.663, 0.522, 19.499], [3.049, 2.514, 19.181], [3.949, 9.986, 16.464], [4.003, 6.873, 23.734], [7.616, 6.924, 21.652], [0.517, 8.12, 25.319], [5.767, 9.266, 25.746], [2.265, 0.216, 24.232], [7.515, 9.593, 23.928], [5.643, 8.742, 18.287], [0.602, 7.528, 19.826], [4.013, 9.597, 23.934], [5.675, 8.94, 16.284], [0.514, 2.873, 25.339], [3.969, 0.059, 21.371], [9.266, 6.823, 25.686], [7.148, 9.117, 19.615], [9.265, 5.454, 24.218], [2.264, 5.46, 24.223], [2.004, 5.801, 19.692], [4.484, 3.141, 20.335], [5.768, 4.02, 25.757], [1.577, 2.413, 20.432], [2.19, 0.342, 22.145], [5.763, 6.826, 25.685], [0.516, 1.625, 23.752], [7.515, 2.871, 25.335], [4.757, 2.291, 17.64], [9.17, 0.369, 22.148], [9.263, 9.264, 25.744], [9.136, 5.576, 22.082], [3.873, 5.597, 17.03], [9.266, 0.21, 24.227], [0.246, 4.884, 19.582], [7.513, 6.867, 23.73], [0.434, 1.344, 21.647], [7.228, 3.104, 16.602], [8.48, 4.727, 11.83], [1.09, 9.256, 17.941], [4.08, 4.907, 15.103], [0.182, 3.545, 16.398], [10.388, 8.939, 19.14], [3.536, 0.31, 14.478], [2.48, 7.576, 13.685], [4.128, 3.587, 13.464], [1.755, 5.724, 16.011], [0.182, 6.351, 15.724], [1.014, 2.109, 16.125], [6.674, 0.421, 16.749], [3.382, 9.095, 18.412], [7.259, 3.27, 20.469], [9.481, 2.737, 21.458], [5.99, 1.988, 16.489], [7.361, 0.479, 19.901], [2.302, 2.27, 14.909], [1.71, 10.047, 14.013], [2.419, 5.997, 21.699], [4.293, 6.72, 13.887], [2.76, 7.034, 18.177], [8.887, 8.953, 18.24], [8.674, 8.304, 20.665], [3.528, 8.726, 20.753], [10.382, 0.945, 15.717], [7.352, 8.742, 15.158]]}, "structure_after_r2SCAN": {"cell_angstrom": [10.5, 10.5, 31.0], "elements": "O O Si Si Si Si O Si O O O Si O O O O O O O O Si Si Si Si O O O O O O O Si O O O O O O Si O Si O O O Si Si Si Si O O Si Si Si O O O Si O O O O O O Si Si Si O O O O O O Hf O O O Hf O Hf O O Hf Hf O Hf O O O O Hf O Hf Hf O O O O O O O O O O O O O O O O Hf O O Hf Hf O Hf O O O O Hf Hf Hf O Hf Hf Hf Hf O O O O O O Hf O O O O Hf Hf O O Hf O O O O O Tc Yb O Yb O Tc Tc O Yb O O Tc O O O O Yb O O O O O O", "tags": "0100001111100111010100100100001000100110110110111110111110110001001100001121112222212221222111221122212121111112122221121212122112112221121121211111111111111111111111111111", "positions_angstrom": [[1.488, 1.186, 7.042], [3.699, 1.7, 9.714], [5.208, 3.607, 6.386], [2.001, 6.512, 8.607], [0.108, 1.765, 7.737], [2.524, 10.424, 6.816], [3.201, 5.373, 12.355], [8.064, 1.127, 11.865], [3.93, 1.778, 12.543], [5.292, 9.693, 14.088], [7.46, 2.535, 12.282], [10.142, 4.735, 8.037], [2.964, 9.984, 8.335], [0.361, 9.628, 10.244], [4.003, 10.137, 10.785], [7.586, 10.564, 12.985], [0.076, 7.246, 5.243], [8.571, 8.981, 11.027], [6.92, 10.474, 6.255], [6.707, 7.977, 12.783], [5.449, 0.636, 6.589], [6.545, 5.991, 6.528], [3.613, 6.095, 10.985], [3.738, 6.014, 6.251], [5.057, 3.62, 8.003], [6.611, 3.959, 10.18], [7.717, 6.801, 5.772], [5.443, 2.107, 5.91], [2.614, 6.814, 5.419], [1.752, 9.341, 5.885], [2.448, 6.882, 10.13], [5.653, 4.68, 9.066], [9.348, 0.839, 7.228], [1.266, 7.563, 7.611], [6.171, 8.888, 10.234], [9.539, 5.99, 7.216], [3.376, 6.123, 7.836], [4.761, 7.163, 11.522], [8.768, 5.783, 10.545], [9.103, 8.836, 6.358], [6.3, 7.622, 11.236], [0.175, 1.645, 9.335], [10.342, 3.314, 7.256], [9.675, 1.086, 11.708], [7.048, 4.019, 11.777], [9.23, 7.217, 6.172], [3.332, 1.136, 11.2], [6.858, 9.34, 13.705], [4.408, 5.167, 9.96], [9.132, 4.755, 9.329], [0.36, 0.727, 10.659], [4.172, 0.146, 9.214], [1.365, 8.801, 13.737], [7.324, 6.607, 10.52], [9.964, 6.909, 10.611], [0.255, 8.482, 12.58], [10.108, 8.46, 11.118], [7.96, 9.428, 8.452], [1.733, 1.107, 11.371], [7.441, 0.719, 10.402], [6.523, 4.466, 5.96], [3.907, 4.44, 5.823], [3.986, 0.092, 6.069], [7.557, 9.676, 9.964], [1.427, 7.761, 5.994], [8.323, 10.082, 7.026], [5.874, 4.581, 12.719], [0.494, 8.441, 15.137], [5.176, 6.732, 6.061], [1.083, 5.178, 8.647], [6.45, 5.825, 8.179], [5.37, 0.556, 8.208], [7.775, 2.148, 21.497], [6.269, 8.813, 21.036], [7.704, 4.982, 23.871], [9.796, 6.858, 17.151], [5.926, 5.203, 19.851], [5.614, 5.368, 17.895], [7.705, 8.762, 25.25], [0.71, 7.516, 23.669], [4.205, 4.987, 23.881], [5.956, 6.098, 24.155], [4.203, 8.765, 25.256], [7.718, 6.373, 19.917], [5.955, 0.854, 24.163], [0.705, 4.986, 23.881], [9.455, 2.217, 25.643], [9.944, 5.879, 14.584], [2.454, 2.221, 25.65], [4.205, 3.517, 25.274], [5.955, 2.219, 25.641], [9.242, 5.037, 20.454], [4.385, 7.566, 21.574], [5.256, 2.3, 14.842], [2.455, 9.914, 25.687], [2.455, 4.666, 25.694], [4.415, 6.553, 19.916], [1.981, 2.085, 17.601], [9.451, 4.662, 25.692], [0.708, 10.24, 23.871], [4.197, 2.268, 23.688], [6.02, 6.323, 21.992], [2.453, 7.471, 25.634], [5.991, 1.121, 22.04], [7.703, 2.264, 23.685], [4.846, 7.569, 15.937], [0.312, 10.9, 20.103], [2.872, 4.859, 18.358], [3.857, 1.049, 19.507], [3.257, 3.033, 19.185], [4.064, 10.332, 16.435], [4.193, 7.516, 23.67], [7.791, 7.527, 21.599], [0.707, 8.764, 25.255], [5.957, 9.91, 25.682], [2.455, 0.86, 24.168], [7.705, 10.236, 23.864], [5.794, 9.212, 18.26], [0.78, 8.084, 19.847], [4.203, 10.241, 23.871], [5.78, 9.264, 16.272], [0.705, 3.517, 25.275], [4.166, 0.597, 21.384], [9.456, 7.467, 25.622], [7.326, 9.702, 19.544], [9.455, 6.097, 24.154], [2.454, 6.104, 24.159], [2.155, 6.336, 19.686], [4.671, 3.711, 20.3], [5.958, 4.663, 25.693], [1.772, 2.998, 20.394], [2.384, 0.956, 22.093], [5.953, 7.47, 25.621], [0.707, 2.269, 23.688], [7.705, 3.515, 25.271], [4.917, 2.706, 17.569], [9.361, 0.979, 22.093], [9.454, 9.907, 25.68], [9.299, 6.188, 22.024], [3.992, 6.015, 17.036], [9.456, 0.854, 24.164], [0.4, 5.458, 19.545], [7.703, 7.51, 23.667], [0.621, 1.946, 21.612], [7.301, 3.473, 16.397], [8.477, 4.849, 11.835], [1.257, 9.758, 17.959], [4.123, 5.198, 15.132], [0.277, 3.836, 16.247], [10.545, 9.486, 19.158], [3.641, 0.546, 14.436], [2.627, 7.823, 13.694], [4.068, 3.789, 13.517], [1.773, 6.112, 16.092], [0.23, 6.767, 15.762], [1.173, 2.432, 16.11], [6.793, 0.783, 16.649], [3.534, 9.593, 18.462], [7.422, 3.865, 20.451], [9.661, 3.313, 21.36], [6.09, 2.336, 16.388], [7.534, 1.054, 19.854], [2.452, 2.524, 14.864], [1.839, 10.307, 13.846], [2.611, 6.556, 21.67], [4.432, 6.935, 13.879], [2.912, 7.525, 18.15], [9.06, 9.54, 18.211], [8.863, 8.904, 20.592], [3.698, 9.276, 20.738], [10.619, 1.184, 15.774], [7.437, 8.957, 15.146]]}, "run_times": ["melt and quench of 2 cells with the learned potential PET-MAD, 64 runs (172 atoms): 3,918 to 6,129 s each on 4 vCPUs (AMD EPYC).", "r²SCAN relaxation in VASP, 125 runs (172 atoms): 1,512 to 23,569 s each on 16 vCPUs (AMD EPYC, Intel Xeon).", "HSE06 single point in VASP, 4 runs (172 atoms): 1,584 to 2,868 s each on 16 vCPUs (AMD EPYC).", "r²SCAN relaxation in VASP, with no result as it passed its time limit, 2 runs: 24,004 s each on 16 vCPUs (AMD EPYC)."]}